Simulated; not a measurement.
{"formula": "Ra2BiNbO6", "space_group": "R-3", "property": "effective masses", "method": {"name": "r²SCAN without spin–orbit coupling or phonons, as the bare bands' conductivity masses, averaged over each edge's carriers at 300 K", "program": "The DFT code and BoltzTraP2 26.3.1", "known_error": "Without spin–orbit coupling, masses in compounds of Tl, Pb, Bi, Po or At can be far off, and in our tests on two lead chalcogenides were about four times the measured ones or more."}, "notes": ["A carrier's mass is the harmonic mean over directions.", "The distance to the next band is the least at one k-point, among the states within 0.1 eV of the edge.", "Spin–orbit coupling on its heavy atoms can change the masses markedly.", "Coordinates of k are in the reciprocal axes of the conventional cell.", "The remaining notes are on the crystal's structure and ground state.", "Nearly all the compounds of Ra from which the hull is built are copies of like elements' compounds, so a missing competing phase is likelier than usual.", "With spin–orbit coupling a gap in r²SCAN is usually too narrow, so it needn't be nearer the real one than the gap without."], "structure": {"cell": {"a": 6.139, "c": 15.001}, "sites": [["Ra", "6c", 0, 0, 0.2501], ["Bi", "3a", 0, 0, 0], ["Nb", "3b", 0, 0, 0.5], ["O", "18f", 0.027, 0.4927, 0.2435]], "relaxed_in": "r²SCAN", "starting_structure": "a guess, made by putting other elements into another crystal's structure, with its cell estimated from like compounds, by learned potentials and a fit to DFT's volumes"}, "values": {"electron_mass_mₑ": 1.2, "electron_masses_by_direction_mₑ": {"in the ab plane": 1.1, "along c": 1.2}, "electron_density_of_states_mass_mₑ": 2.6, "effective_density_of_conduction_states_at_300_K_per_cm3": 1e+20, "conduction_bottom_at": "zone-boundary point k = (0.5, 0, 0.5)", "distance_to_the_next_conduction_band_eV": 0.1, "hole_mass_mₑ": 0.39, "hole_masses_by_direction_mₑ": {"in the ab plane": 0.38, "along c": 0.4}, "hole_density_of_states_mass_mₑ": 0.91, "effective_density_of_valence_states_at_300_K_per_cm3": 2.2e+19, "valence_top_at": "zone-boundary point k = (0, 0, 1.5)", "distance_to_the_next_valence_band_eV": 1.55}, "ground_state": {"method": "r²SCAN", "program": "dft", "energy_above_hull_meV_per_atom": 0, "magnetic_order": "none"}, "notes_on_the_results": {"notes": ["The valence band comes within 0.02 eV of its top at the zone-boundary point k = (0.5, 0, 0.5) too.", "The remaining notes are on the crystal's structure and ground state.", "Without spin–orbit coupling, a wide gap in r²SCAN of an oxide of Bi is typically within about 10% of the measured edge of absorption."]}, "run_times": {"this_property": ["r²SCAN single point with band energies, 2 runs (10 atoms, 4×4×4 k-mesh): 25 s (bands at 60 k-points) and 34 s (bands at 90 k-points) on 4 vCPUs (Intel Xeon).", "r²SCAN single point with band energies, 4 runs (10 atoms, 4×4×4 k-mesh): from 20 s (bands at 266 k-points) to 27 s (bands at 320 k-points) on 16 vCPUs (Intel Xeon), summing to 95 s.", "BoltzTraP2, band interpolation and Boltzmann transport (10 atoms, 4 bands, 657 irreducible k-points): 31 s on 4 vCPUs (AMD EPYC).", "Together these used 31 vCPU-minutes."]}}